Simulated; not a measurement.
{"formula": "MgSnO3", "space_group": "I4/mcm", "property": "Seebeck coefficient against doping and temperature", "of": {"carriers": "electrons"}, "method": {"name": "Boltzmann equation at a constant relaxation time, on HSE06's bands with spin–orbit coupling, as our own script fitted them to its levels and r²SCAN's", "program": "The DFT code and BoltzTraP2 26.3.1", "known_error": "In our only tests with gaps over 1 eV in r²SCAN, on three oxides and TiCoSb, whose gaps reach 2.2 eV, it fell short of all 14 measured coefficients, typically by a third."}, "notes": ["BoltzTraP2 interpolated the bands from 316 k-points that symmetry leaves distinct, and misses further points near the edges by about 1 meV.", "Each mass is that of one parabolic band with as many electrons and the same conductivity or Seebeck coefficient.", "The values without an axis are for grains of all orientations side by side.", "While one sign of carrier conducts, the coefficient depends on how the relaxation time changes with energy, and not on its length. The second set of values has scattering in proportion to the density of states, which in doped crystals missed measurements by more, nearly always falling short, and sometimes had the wrong sign.", "The highest power factor is sought among the dopings of 10¹⁷ to 10²¹ per cm³ that give the coefficient the carriers' own sign, and leave the Fermi level within 0.5 eV of the gap.", "Doping only moves the Fermi level in the static crystal's bands, which is crude at 10²¹ per cm³. Phonon drag and polarons are left out, and whether the crystal can be so doped or so heated isn't calculated.", "The remaining notes are on the crystal's structure and ground state.", "The gap of an oxide of Zn, Cd, In or tetravalent Sn in r²SCAN is often half the real one."], "caution": "Some of these results are doubtful; see the notes after them.", "values": {"net_doping_per_cm3": [1e+18, 1e+19, 1e+20, 1e+21], "seebeck_coefficient_microvolt_per_K": {"300 K": [-324, -143, -38, null], "600 K": [-413, -222, -75, null], "900 K": [-467, -272, -107, null]}, "seebeck_coefficient_with_scattering_by_density_of_states_microvolt_per_K": {"300 K": [-276, -106, -22, null], "600 K": [-364, -177, -45, null], "900 K": [-416, -224, -69, null]}, "seebeck_coefficient_by_axis_microvolt_per_K": {"a": {"300 K": [-323, -143, -38, null], "600 K": [-412, -221, -74, null], "900 K": [-466, -271, -106, null]}, "c": {"300 K": [-325, -144, -39, null], "600 K": [-414, -223, -76, null], "900 K": [-468, -274, -108, null]}}, "conductivity_over_relaxation_time_1e18_per_ohm_m_s": {"300 K": [0.1, 1.0, 9.4, null], "600 K": [0.1, 1.0, 9.3, null], "900 K": [0.098, 0.98, 9.2, null]}, "conductivity_over_relaxation_time_by_axis_1e18_per_ohm_m_s": {"a": {"300 K": [0.11, 1.0, 9.4, null], "600 K": [0.1, 1.0, 9.3, null], "900 K": [0.098, 0.98, 9.1, null]}, "c": {"300 K": [0.1, 1.0, 9.5, null], "600 K": [0.1, 1.0, 9.5, null], "900 K": [0.099, 0.98, 9.3, null]}}, "fermi_level_above_the_conduction_band_bottom_eV": {"300 K": [-0.03, 0.05, 0.28, null], "600 K": [-0.12, 0.02, 0.27, null], "900 K": [-0.23, -0.04, 0.26, null]}, "conductivity_mass_in_electron_masses": {"300 K": [0.27, 0.27, 0.3, null], "600 K": [0.28, 0.28, 0.3, null], "900 K": [0.29, 0.29, 0.31, null]}, "seebeck_mass_in_electron_masses": {"300 K": [0.26, 0.27, 0.28, null], "600 K": [0.27, 0.27, 0.28, null], "900 K": [0.27, 0.27, 0.28, null]}, "highest_power_factor_over_relaxation_time_1e10_W_per_m_K2_s": {"300 K": 2.1, "600 K": 5.9, "900 K": 11}, "doping_at_that_power_factor_per_cm3": {"300 K": 1e+19, "600 K": 4e+19, "900 K": 6e+19}, "seebeck_coefficient_at_that_power_factor_microvolt_per_K": {"300 K": -131, "600 K": -130, "900 K": -134}, "gap_of_these_bands_eV": 3.29}, "structure": {"cell": {"a": 5.491, "c": 7.815}, "sites": [["Mg", "4b", 0, 0.5, 0.25], ["Sn", "4c", 0, 0, 0], ["O", "4a", 0, 0, 0.25], ["O", "8h", 0.1615, 0.6615, 0]], "relaxed_in": "r²SCAN", "starting_structure": "a guess, made by putting other elements into another crystal's structure, and relaxing or resizing it with learned potentials"}, "ground_state": {"method": "r²SCAN", "program": "dft", "energy_above_hull_meV_per_atom": 369, "magnetic_order": "none"}, "notes_on_the_results": {"notes": ["The bands are r²SCAN's, corrected by a fit to HSE06's own levels at 54 k-points. Near the edges the fit misses a point that is left out of it by about 5 meV, on average.", "The bands have a gap of 3.29 eV, against a gap of 2.42 eV in r²SCAN with spin–orbit coupling.", "Within 0.3 eV of their bottom, the conduction bands have minima at Γ (one valley).", "A null Seebeck coefficient at one doping is where the Fermi level would lie over 0.5 eV beyond the gap, which wasn't calculated.", "The remaining notes are on the crystal's structure and ground state.", "Another structure of this formula, one from the Materials Project in space group R-3, lies 360 meV per atom below the crystal."]}, "run_times": {"this_property": ["r²SCAN+SOC single point with band energies, 6 runs (10 atoms, 75 k-points): from 7 s (bands at 48 k-points) to 12 s (bands at 91 k-points) on 16 vCPUs (AMD EPYC), summing to 58 s.", "r²SCAN+SOC single point with band energies (10 atoms, 75 k-points, bands at 6 k-points): 8 s on 4 vCPUs (AMD EPYC).", "Gaussian-process model of a hybrid's correction to the bands, 3 runs: 1 to 2 s each on 4 vCPUs (Intel Xeon), summing to 4 s.", "HSE06+SOC single point with band energies, 2 runs (10 atoms, 3×3×3 k-mesh, light settings): 33 s (bands at 20 k-points) and 53 s (bands at 28 k-points) on 16 vCPUs (AMD EPYC).", "BoltzTraP2, band interpolation and Boltzmann transport (10 atoms, 7 bands, 316 irreducible k-points): 7 s on 4 vCPUs (Intel Xeon).", "BoltzTraP2, band interpolation and search for valleys (10 atoms, 7 bands, 316 irreducible k-points): 3 s on 4 vCPUs (Intel Xeon).", "Together these used 40 vCPU-minutes."]}}